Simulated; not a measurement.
{"formula": "VMnAs", "space_group": "P4/nmm", "property": "Bader charges", "method": {"name": "r²SCAN, with Bader's analysis of the density", "program": "our DFT code", "known_error": "In our tests on over 100 crystals, our DFT code's and VASP's mean charges of an element differed by 0.01 e in the median, and by about 0.3 e at most, in perchlorates, where our DFT code's match a calculation with all the electrons."}, "notes": ["A Bader charge is not an oxidation state: in a salt it's usually smaller, and in an alloy it also counts how the atoms share the space.", "Our own script averages the atoms' charges, and gives any maximum of the density on a bond between two like atoms of a non-metal or metalloid to those atoms.", "Electrons between the atoms, as in an electride, count as an atom's unless the density has a maximum there.", "The remaining notes are on the crystal's structure and ground state.", "r²SCAN can give a metal moments that are too large, or that the real one lacks, and can choose the wrong order.", "r²SCAN's large moments on Mn made several metals' volumes over 5% too large in our tests."], "caution": "The crystal's structure or ground state is in some doubt; see the notes after the results.", "values": {"mean_charges_e": {"V": 0.71, "Mn": 0.7, "As": -1.41}, "mean_basin_volumes_Å3": {"V": 11.1, "Mn": 12.5, "As": 21.1}}, "structure": {"origin_choice": 2, "cell": {"a": 3.723, "c": 6.461}, "sites": [["V", "2a", 0.75, 0.25, 0], ["Mn", "2c", 0.25, 0.25, 0.3411], ["As", "2c", 0.25, 0.25, 0.7308]], "relaxed_in": "r²SCAN", "starting_structure": "a measured one from the Crystallography Open Database"}, "ground_state": {"method": "r²SCAN", "program": "our DFT code", "energy_above_hull_meV_per_atom": 0, "magnetic_order": "antiferromagnetic"}, "notes_on_the_results": {"notes": ["The remaining notes are on the crystal's structure and ground state.", "Learned potentials relaxed some other structures of this formula and put them higher, and DFT didn't calculate them, so one may still be lower."]}, "run_times": {"this_property": ["Our DFT code, r²SCAN single point with Bader charges (6 atoms, 968 k-points, spin-polarised): 79 s on 4 vCPUs (AMD EPYC)."]}}